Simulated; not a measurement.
{"formula": "CuBr", "space_group": "F-43m", "property": "elastic stiffness", "method": {"name": "r²SCAN, from the stresses under strains of about 1% with the atoms relaxed, at 0 K", "program": "dft", "known_error": "In our tests of r²SCAN on semiconductors and insulators without moments, the bulk modulus was typically 6% from the measured one (167 crystals), and the shear modulus 4%, mostly too high (57)."}, "notes": ["The constants are the independent ones, in Voigt's notation.", "The first three moduli are a polycrystal's, as Hill's means of Reuss's and Voigt's bounds, and they give the sound speeds and the Debye temperature. The hydrostatic bulk modulus is a single crystal's, in the limit of zero pressure. The minimum conductivity is Cahill's estimate of what vibrations alone would carry in the same solid fully disordered, at high temperature, and isn't the crystal's.", "An elastically stable crystal can still have unstable vibrations.", "The remaining notes are on the crystal's structure and ground state.", "Another structure of this formula, one from Alexandria in space group I4/m, lies 42 meV per atom below the crystal.", "A real form can lie above another if it is made at high pressure or temperature. DFT can also misrank two forms, as r²SCAN puts rutile above anatase, and hcp Co above bcc.", "r²SCAN binds monovalent Cu in halides too weakly against divalent Cu and the metal, by 0.3 to 0.5 eV for each Cu atom in our tests against measurement. So it makes the real CuCl, CuBr and CuI unstable, and halides with less Cu too stable.", "r²SCAN puts Cu's and Ag's filled d levels too high, so such a compound's gap is typically 1 to 2 eV too narrow, and can close."], "values": {"bulk_modulus_GPa": 49.6, "shear_modulus_GPa": 11.6, "young_modulus_GPa": 32.3, "poisson_ratio": 0.39, "elastically_stable": true, "elastic_constants_GPa": {"C11": 57.9, "C12": 45.4, "C44": 17.5}, "density_g_per_cm3": 5.27, "hydrostatic_bulk_modulus_GPa": 49.6, "bulk_modulus_bounds_GPa": [49.6, 49.6], "shear_modulus_bounds_GPa": [10.2, 13.0], "universal_anisotropy_index": 1.4, "bulk_over_shear_modulus": 4.27, "young_moduli_along_x_y_z_GPa": [18.0, 18.0, 18.0], "linear_compressibilities_along_x_y_z_per_TPa": [6.72, 6.72, 6.72], "longitudinal_sound_speed_km_per_s": 3.51, "transverse_sound_speed_km_per_s": 1.48, "mean_sound_speed_km_per_s": 1.68, "debye_temperature_K": 177, "minimum_lattice_thermal_conductivity_W_per_m_K": 0.45}, "measured": ["The measured bulk modulus is 36.6 GPa (quoted by Gopakumar et al., arXiv:1612.07068, 2016).", "The measured Debye temperature is 161 K, by adiabatic calorimetry, on a single crystal (Vardeny et al., Physical Review B, 1978).", "Crystals usually soften as they warm, so a modulus that is measured at room temperature tends to lie below the true one at 0 K.", "Measured: C11 43.5 GPa.", "Measured: C12 34.9 GPa.", "Measured: C44 14.7 GPa.", "Measured: Debye temperature 207 K (300 K).", "Measured: Debye temperature 163 K (from elastic constants, from the elastic constants measured by Hanson et al.).", "Measured: bulk modulus 39 GPa (zincblende).", "Measured: bulk modulus 38.7 GPa.", "Measured: bulk modulus 36.6 GPa (powder, high-pressure neutron diffraction).", "Measured: density 5.137 g/cm³ (γ, 289 K, pycnometry).", "Measured: density 5.169 g/cm³ (zincblende, single crystal, 300 K, X-ray density).", "Measured: density 5.05 g/cm³.", "Measured: longitudinal speed of sound 3.33 km/s (single crystal, low temperature, resonant Brillouin scattering)."], "structure": {"cell": {"a": 5.655}, "sites": [["Cu", "4a", 0, 0, 0], ["Br", "4c", 0.25, 0.25, 0.25]], "relaxed_in": "r²SCAN", "starting_structure": "a measured one from the Crystallography Open Database"}, "ground_state": {"method": "r²SCAN", "program": "dft", "energy_above_hull_meV_per_atom": 48, "magnetic_order": "none"}, "run_times": {"this_property": ["r²SCAN relaxation in a fixed cell for the elastic constants, 2 runs (2 atoms, 11×11×11 k-mesh, 3 steps): 14 to 16 s each on 4 vCPUs (Intel Xeon 6975P-C)."]}}